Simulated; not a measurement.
{"formula": "I", "space_group": "Cmce", "property": "relaxed structure and ground state", "method": {"name": "r²SCAN+D3", "program": "dft", "in_general": "The crystal is relaxed with density functional theory in a plane-wave PAW code, using r²SCAN+D3, with spin. That is r²SCAN, a meta-GGA functional, with the D3(BJ) correction for dispersion forces. DFT starts from a learned potential's guess (PET-MAD or PET-OMat) where that lies near the starting structure, and from the starting structure too where the guess goes far. A few collinear magnetic orders are tried wherever a moment survives, and the relaxation keeps the starting symmetry unless such an order lowers it. All this is at 0 K, for perfectly ordered crystals, without zero-point energy, spin–orbit coupling or a Hubbard U. D3 adds an attraction between pairs of atoms, whose strength goes by their elements and their numbers of neighbours. It is used with Becke–Johnson damping and without its three-body term. D4 has one, but its pair terms differ too, since they depend on charges and have other fitted numbers. In the binding between layers, chains or molecules, that difference outweighed the triples in about half of 38 crystals that we compared. For some elements the pairs' strength can change abruptly with the number of neighbours, which put steps of up to 75 meV per atom in the energies of their measured crystals as we scaled the cells. Such steps turned up with Cr, Mn, Fe, Co, Ni, Ge, Mo, Tc, Ru, Pd, In, Sn, W, Re, Tl and Pb, though seldom with some of them.", "caveats": ["Spin–orbit coupling, which is left out, may narrow this gap. In our tests on 207 iodides, pooled over methods from PBE and r²SCAN to hybrids and G₀W₀, it took 0.2 eV off the gap in the median, and up to 0.5."]}, "structure": {"cell": {"a": 7.453, "b": 4.572, "c": 9.778}, "sites": [["I", "8f", 0, 0.1598, 0.1205]], "relaxed_in": "r²SCAN+D3", "starting_structure": "a measured one from the Crystallography Open Database", "before_relaxation": {"space_group": "Cmce", "cell": {"a": 7.255, "b": 4.795, "c": 9.78}, "sites": [["I", "8f", 0, 0.15, 0.117]]}}, "values": {"volume_Å3_per_atom": 41.65, "density_g_per_cm3": 5.06, "formation_energy_eV_per_atom": 0.0, "band_gap_eV": 1.19, "least_direct_gap_eV": 1.34, "magnetic_order": "none"}, "measured": ["Measured at an unlisted temperature: a = 7.255 Å, b = 4.795 Å and c = 9.780 Å (Harris et al., Journal of the American Chemical Society, 1928; COD 1010091). Cells that old were often given in kX units, and so may be 0.2% too short. The relaxed volume is 2.1% smaller. In the measured cell, the relaxed fractional coordinates put every atom within 0.06 Å of its measured place."], "notes_on_the_results": {"notes": ["Relaxed I: space group Cmce, 4 atoms in the primitive cell, 41.65 Å³ per atom, 5.06 g/cm³", "Neighbours: I has 1 I at 2.77 Å.", "The strongest bonds, judged by their lengths, form separate I₂ groups, and the shortest contact between those is I–I at 3.41 Å.", "Formation energy: 0.000 eV per atom, from solid I₂ (space group Cmce).", "Magnetism: no moments survive from a start with parallel spins.", "Band gap (r²SCAN+D3): 1.19 eV, indirect, from Γ to a point near k = (1, 0.11, 0). The least direct gap is 1.34 eV, at Γ. Spin–orbit coupling, which is left out, may narrow this gap. In our tests on 207 iodides, pooled over methods from PBE and r²SCAN to hybrids and G₀W₀, it took 0.2 eV off the gap in the median, and up to 0.5. Here k is in the reciprocal axes of the conventional cell."]}, "run_times": {"this_calculation": ["r²SCAN+D3 single point (4 atoms, 75 k-points, spin-polarised): 8 s on 4 vCPUs (Intel Xeon).", "r²SCAN+D3 relaxation, 2 runs (4 atoms): 21 s (75 k-points, 9 steps) and 45 s (252 k-points, 8 steps) on 4 vCPUs (Intel Xeon).", "r²SCAN+D3 single point with band energies, 4 runs (4 atoms, 60 k-points): from 3 s (bands at 13 k-points) to 6 s (bands at 76 k-points) on 4 vCPUs (Intel Xeon), summing to 19 s.", "s-dftd3, D3 dispersion energies at several volumes (4 atoms): 1 s on 4 vCPUs (AMD EPYC).", "Together these used 6.3 vCPU-minutes."]}}